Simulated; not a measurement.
{"formula": "La5ZnSe4", "space_group": "I4/m", "property": "orbital make-up of the electronic states", "method": {"name": "r²SCAN+rVV10, with Löwdin's projections of the states", "program": "our DFT code", "known_error": "In our tests on 61 crystals, our DFT code and VASP agreed within 0.05 eV on a centre and 1 point on a share nine times in ten, but another choice of orbitals often changes a share by 10 to 60% of itself, and typically moves a centre by 0.1 eV, or by 0.3 for an early metal's d and 0.7 for a metal's p."}, "notes": ["Our DFT code projects the states on free atoms' orbitals, made orthogonal by Löwdin's method, and our own script averages over energy, so counts and shares are approximate.", "A shell's centre is the mean energy of the middle 80% of its filled states, over all its element's atoms, and its marks are the means around their 10% and 90% points. Its count includes its share of the bonds, so a formally empty shell has one too.", "In our tests against measurement (in arXiv:1505.05245 and arXiv:2007.11150), r²SCAN put the d states of Zn and Cd 1.6 to 3.2 eV too high.", "Energies are from the Fermi level, and states are counted down to −12 eV, or −17 for La 5d, Zn 3d and Se 4p. A shell may have gaps between its marks, so its centre is a mean and needn't be a level. Weight in a distant band can pull a mark far out, and the centre too.", "Densities of states are of both spins, and are converged to about 5%, except beside narrow peaks and in dips. Those at the Fermi level are averaged over about 0.1 eV, so beside a steep edge they take in its tail.", "The rest of the states lies in shells that aren't named, such as most elements' outer s, or in no orbital, as between the atoms. Most metals' empty p shells aren't projected on, so their neighbours' counts and shares take in part of that weight.", "The d shell of La is wide enough to take in part of the neighbours' states, so its weight in the filled states and at the Fermi level can be too high.", "The f shell of La is empty in the free atom, so its count is mixed in from other states, and its weight in the filled states and at the Fermi level depends much on the projection.", "These states are calculated without spin–orbit coupling, which would split Se 4p."], "values": {"filled_shells": {"La 5d": {"electrons_per_atom": 2.2, "centre_eV": -2.53, "lower_mark_eV": null, "upper_mark_eV": -0.3}, "La 4f": {"electrons_per_atom": 0.2, "centre_eV": -2.3, "lower_mark_eV": -4.5, "upper_mark_eV": -0.1}, "Zn 3d": {"electrons_per_atom": 9.9, "centre_eV": -7.06, "lower_mark_eV": -7.1, "upper_mark_eV": -7.0}, "Se 4p": {"electrons_per_atom": 4.4, "centre_eV": -4.17, "lower_mark_eV": -5.0, "upper_mark_eV": -3.5}}, "states_at_the_fermi_level_per_eV_per_atom": 0.49, "mean_states_per_eV_per_atom_in_ranges_from_the_fermi_level": {"−1.5 to 0 eV": 0.47, "−0.3 to 0 eV": 0.49, "0 to 0.3 eV": 0.47, "0 to 1.5 eV": 0.85}, "shares_at_the_fermi_level_percent": {"La 5d": 67, "La 4f": 12, "Se 4p": 5, "the rest": 16}, "states_at_the_fermi_level_per_eV_per_atom_of_its_element": {"La 5d": 0.66, "La 4f": 0.12, "Zn 3d": 0.01, "Se 4p": 0.066}}, "structure": {"cell": {"a": 9.671, "c": 6.101}, "sites": [["La", "2a", 0, 0, 0], ["La", "8h", 0.1997, 0.3992, 0], ["Zn", "2b", 0, 0, 0.5], ["Se", "8h", 0.0994, 0.6981, 0]], "relaxed_in": "r²SCAN+rVV10", "starting_structure": "a guess, made by putting other elements into a known structure and scaling its cell"}, "ground_state": {"method": "r²SCAN+rVV10", "program": "our DFT code", "energy_above_hull_meV_per_atom": 12, "magnetic_order": "none"}, "notes_on_the_results": {"notes": ["Part of La 5d lies far down, among the s bands, which pull its lower mark down to −7.5 eV, so that isn't given as a value.", "Within 1.5 eV of the Fermi level the density of states, per eV and atom and averaged over about 0.1 eV, is highest (2.13) at the upper end of that range. Unaveraged, it is under 0.002, as in a gap or a very light band, from about −3.22 to −1.27 eV."]}, "run_times": {"this_property": ["Our DFT code, r²SCAN+rVV10 single point with density of states (10 atoms, 7×7×7 k-mesh, 13×13×13 k-mesh for the density of states): 50 s on 16 vCPUs (AMD EPYC)."]}}